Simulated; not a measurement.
{"formula": "LaMgRh2Si2", "space_group": "P-3m1", "property": "plasma frequency and Fermi velocity", "method": {"name": "r²SCAN", "program": "The DFT code and BoltzTraP2 26.3.1", "known_error": "In our tests on 28 metals, its plasma frequencies missed the measured ones by 13% in the median and were mostly too high, most of all in the magnets Fe and FeSn, at 1.7 and 2.6 times the measured."}, "notes": ["BoltzTraP2 interpolated the bands from 231 irreducible k-points. The sums over the Fermi surface are at 300 K, without spin–orbit coupling. The plasma frequency is Drude's, unscreened. All electrons are taken to have one mean free path λ, which isn't calculated. Correlations that make electrons heavier are left out."], "values": {"plasma_frequency_eV": 4.62, "rms_fermi_velocity_1e5_m_per_s": 5.7, "resistivity_times_mean_free_path_1e-16_ohm_m2": 13.7, "lowest_plasma_frequency_eV": 3.72, "highest_plasma_frequency_eV": 5.01, "resistivity_times_mean_free_path_along_best_axis_1e-16_ohm_m2": 12.4, "resistivity_times_mean_free_path_along_worst_axis_1e-16_ohm_m2": 17.5}, "structure": {"cell": {"a": 4.222, "c": 7.053}, "sites": [["La", "1a", 0, 0, 0], ["Mg", "1b", 0, 0, 0.5], ["Rh", "2d", "1/3", "2/3", 0.3647], ["Si", "2d", "1/3", "2/3", 0.7098]], "relaxed_in": "r²SCAN", "starting_structure": "a calculated one from the Alexandria database"}, "ground_state": {"method": "r²SCAN", "program": "dft", "energy_above_hull_meV_per_atom": 23, "magnetic_order": "none"}, "notes_on_the_results": {"notes": ["The plasma frequency is 5.01 eV in the ab plane and 3.72 along c, with a root mean square of 4.62. On their own k-mesh, these sums have 0.46 states per eV and atom at the Fermi level.", "The resistivity times λ is 12.4 × 10⁻¹⁶ Ω m² in the ab plane and 17.5 along c, with a harmonic mean of 13.7."]}, "run_times": {"this_property": ["r²SCAN single point with band energies, 2 runs (6 atoms, 450 k-points): 12 s (bands at 94 k-points) and 15 s (bands at 231 k-points) on 4 vCPUs (AMD EPYC).", "r²SCAN single point with band energies (6 atoms, 450 k-points, bands at 320 k-points): 9 s on 16 vCPUs (AMD EPYC).", "BoltzTraP2, band interpolation and Boltzmann transport, 2 runs (6 atoms, 4 bands): 7 s (94 irreducible k-points) and 7 s (231 irreducible k-points) on 4 vCPUs (AMD EPYC).", "Together these used 5.1 vCPU-minutes."]}}